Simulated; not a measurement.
{"formula": "C16H20CoN14S2", "space_group": "P-1", "property": "refractive index and optical absorption", "method": {"name": "r²SCAN+rVV10 by independent particles, moved to HSE06's gap, without excitons, local fields, phonons or spin–orbit coupling", "program": "dft", "known_error": "We have no test on magnets, and in our tests on 54 other crystals with direct gaps over 1.2 eV, it missed the refractive index measured below the gap by 3% on average."}, "notes": ["HSE06 can open a false gap in a magnetic chalcogenide, pnictide or intermetallic compound of V, Cr, Fe, Co or Ni that is really a metal, or make a real gap far too wide: in one of our tests three times the measured one.", "The onsets share the error of HSE06's gap. In our tests on 44 magnetic insulators of 3d metals, HSE06 missed the measured gap, mostly an edge of absorption, by 0.7 eV on average, and was usually too wide.", "Coordinates of k are in the reciprocal axes of the conventional cell.", "The remaining notes are on the crystal's structure and ground state.", "Without a U, the gap in r²SCAN+rVV10 of a compound with moments on an open d shell can be several times too narrow.", "r²SCAN+rVV10 can choose the wrong magnetic order, or give one to a crystal that really has none."], "caution": "Some of these results are doubtful; see the notes after them.", "structure": {"cell": {"a": 7.621, "b": 8.344, "c": 9.677, "alpha": 77.61, "beta": 72.36, "gamma": 67.26}, "sites": [["Co", "1a", 0, 0, 0], ["C", "2i", 0.1395, 0.3248, 0.8618], ["C", "2i", 0.168, 0.0296, 0.2464], ["C", "2i", 0.1742, 0.1763, 0.6977], ["C", "2i", 0.2267, 0.4906, 0.4013], ["C", "2i", 0.3408, 0.69, 0.8479], ["C", "2i", 0.3516, 0.3383, 0.4877], ["C", "2i", 0.3507, 0.5466, 0.2577], ["C", "2i", 0.4632, 0.7916, 0.9624], ["N", "2i", 0.082, 0.0702, 0.1543], ["N", "2i", 0.1041, 0.1859, 0.8404], ["N", "2i", 0.2255, 0.4013, 0.741], ["N", "2i", 0.2469, 0.3044, 0.6374], ["N", "2i", 0.2915, 0.8144, 0.9323], ["N", "2i", 0.3865, 0.339, 0.0976], ["N", "2i", 0.4678, 0.4022, 0.1702], ["H", "2i", 0.1076, 0.365, 0.9682], ["H", "2i", 0.1157, 0.4535, 0.3798], ["H", "2i", 0.1529, 0.6038, 0.4633], ["H", "2i", 0.1729, 0.0825, 0.6368], ["H", "2i", 0.2448, 0.6631, 0.8009], ["H", "2i", 0.2571, 0.6481, 0.1938], ["H", "2i", 0.4015, 0.2181, 0.4372], ["H", "2i", 0.4535, 0.5971, 0.2755], ["H", "2i", 0.4806, 0.362, 0.4932], ["H", "2i", 0.4757, 0.8696, 0.0322], ["S", "2i", 0.2912, 0.9674, 0.37]], "relaxed_in": "r²SCAN+rVV10", "starting_structure": "a measured one from the Crystallography Open Database"}, "values": {"refractive_index_at_long_wavelengths": 1.68, "electronic_permittivity": 2.82, "refractive_index_at_589_nm": 1.7, "refractive_index_at_589_nm_by_polarisation": {"at 37° from b": 1.62, "at 56° from a": 1.65, "at 23° from c": 1.83}, "birefringence_at_long_wavelengths": 0.189, "birefringence_at_589_nm": 0.205, "abbe_number": 45, "onset_of_direct_absorption_at_1_per_μm_eV": 4.9, "onset_above_band_gap_eV": 1.04, "onset_of_direct_absorption_at_10_per_μm_eV": 4.96, "direct_absorption_at_589_nm_per_μm": 0, "efficiency_of_an_ideal_solar_cell_0.5_μm_thick_by_direct_absorption_percent": 0.0}, "ground_state": {"method": "r²SCAN+rVV10", "program": "dft", "energy_above_hull_meV_per_atom": 216, "magnetic_order": "ferromagnetic", "kind_of_order_is_decided_in_this_method": false}, "notes_on_the_results": {"notes": ["Every transition is moved up by 2.33 eV, which makes the least direct gap 3.87 eV, as in HSE06. The band gap in HSE06 is 3.85 eV, and without phonons nothing is absorbed between the two.", "The transition across r²SCAN+rVV10's least direct gap, at the zone-boundary point k = (0.5, 0, 0.5), is forbidden or nearly so: its Kane energy 2|p|²/m is under 0.01 eV. No transition at that point up to 3.0 eV higher has a mean Kane energy of 1 eV.", "Direct absorption that is under 1 per μm, but can still matter in a thick piece, begins at the least direct gap of 3.87 eV.", "Some polarisation reaches 1 per μm at 4.88 eV, and each has done so by 6.17 eV. But they don't all reach it at once until 6.50 eV.", "Up to 11 eV, the mean ε₂, smoothed, has peaks of 0.83 at 5.0 eV, 1.4 at 7.1 eV, 5.9 at 8.3 eV and 3.6 at 9.0 eV.", "The shift exceeds the gap that it corrects, so the strength of the absorption near the edge is uncertain. Where that absorption is strong, the index is uncertain too, even at long wavelengths. In a magnet one shift for all transitions is crude, and those within an ion's own shell, which colour many such crystals, are missing. Local fields would lower the index and the absorption most for light polarised perpendicular to its chains.", "The remaining notes are on the crystal's structure and ground state.", "Its volume ends 6% smaller than in the measured structure from which it began. The calculation leaves out thermal and zero-point expansion.", "The magnetic order is undecided, since the lowest states are too close to rank with confidence. The spins lie 7.6 Å or more apart and hardly couple, so they would be paramagnetic at all but the lowest temperatures."]}, "run_times": {"this_property": ["HSE06 single point with band energies (53 atoms, 18 k-points, bands at 6 k-points, spin-polarised): 90 s on 32 vCPUs (AMD EPYC).", "r²SCAN+rVV10 single point with independent-particle optics, 2 runs (53 atoms, 80 k-points, spin-polarised): 3.7 min (1 k-point for the optics, 74 empty bands) and 42 min (135 empty bands) on 16 vCPUs (AMD EPYC).", "Together these used 13 vCPU-hours."]}}